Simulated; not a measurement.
{"series": "Knocking N, kicked with any ligands of its own, off a rearranged form of amorphous Si₃N₄ with NH₂ and NH, along the normal, after a modification (added HCl)", "what_changes": "the coverage, and with it the site", "about": "These values are gathered from the members' own records, and the series may have further members that aren't given here. A pair of members is compared in the methods that have both. The methods disagree on it if two put it in opposite orders, each by more than any stated margin, and it's otherwise too close to tell if one is within that margin. Signs are counted likewise. A percentage is null where the mean size is within the margin. Agreement between methods doesn't show that they're right.", "quantities": [{"quantity": "the least kick that takes it off, in eV", "methods_and_checks": ["Molecular dynamics in r²SCAN in VASP, on few k-points, with each threshold found to within 3%. Where surfaces are compared, each has one site, chosen for its few bonds to the host, and beside a foreign atom if any is. It needn't be the easiest site. A group's atoms all get the same velocity, and the threshold for a recoil of just one of them could be quite different. A sample was searched again in other functionals. Three thresholds in r²SCAN were checked against electron-beam damage. A threshold's largest part is the energy to free an atom, which was checked by 24 elements' cohesive energies, without zero-point or spin–orbit terms. In r²SCAN those are a mean of 0.36 eV (6%) off, and the differences between elements 0.51 eV (25%), of which 94% have the right sign. The three thresholds meet the marks that were set beforehand, and those differences miss theirs, of 20%. Neither check has a surface of this sort, so it's unchecked."], "members": [{"member": "none: NH₂ from atom 88, with 1 bond to Si", "r²SCAN": 5.91}, {"member": "4 in the cell, or 3.4 per nm²: NH₃ from atom 96, with 1 bond to Si", "note": "Its own record lists doubts.", "r²SCAN": 4.18}, {"member": "6 in the cell, or 5.2 per nm²: NH₄ from atom 87, with 0 bonds to the rest", "note": "Its own record lists doubts.", "r²SCAN": 5.75}]}, {"quantity": "the frozen removal energy, in eV", "methods_and_checks": ["In VASP, on few k-points. The energy to take the kicked atoms far away with every atom frozen, theirs and the slab's, as single points on the r²SCAN structure. The slab and the free atoms are each neutral, and each the lowest that a few starting spins led to. The other methods start from r²SCAN's electronic states, and only rVV10 has long-range dispersion. Nothing relaxes, so it's more than a desorption energy. It can't be measured."], "members": [{"member": "none: NH₂ from atom 88, with 1 bond to Si", "r²SCAN": 4.96, "r²SCAN+rVV10": 5.05, "PBEsol": 5.3, "RPBE": 4.64, "HSE06": 5.03}, {"member": "4 in the cell, or 3.4 per nm²: NH₃ from atom 96, with 1 bond to Si", "note": "Its own record lists doubts.", "r²SCAN": 3.59, "r²SCAN+rVV10": 3.77, "PBEsol": 3.62, "RPBE": 2.72, "HSE06": 3.59}, {"member": "6 in the cell, or 5.2 per nm²: NH₄ from atom 87, with 0 bonds to the rest", "note": "Its own record lists doubts.", "r²SCAN": 5.45, "r²SCAN+rVV10": 5.55, "PBEsol": 5.25, "RPBE": 4.76, "HSE06": 5.72}], "agreement": {"margin": 0.1, "all methods": {"on_each_member's_sign": {"agree": 3, "disagree": 0}, "on_each_pair's_order": {"agree": 2, "disagree": 0, "too_close_to_tell": 1}}, "r²SCAN+rVV10 against r²SCAN": {"on_each_member's_sign": {"agree": 3, "disagree": 0}, "on_each_pair's_order": {"agree": 3, "disagree": 0}, "mean_difference": 0.123, "mean_absolute_difference_as_percent_of_the_mean_size": 2.6, "mean_absolute_difference_in_changes_between_members_as_percent_of_their_mean_size": 4.8}, "PBEsol against r²SCAN": {"on_each_member's_sign": {"agree": 3, "disagree": 0}, "on_each_pair's_order": {"agree": 2, "disagree": 0, "too_close_to_tell": 1}, "mean_difference": 0.0567, "mean_absolute_difference_as_percent_of_the_mean_size": 4.1, "mean_absolute_difference_in_changes_between_members_as_percent_of_their_mean_size": 29.0}, "RPBE against r²SCAN": {"on_each_member's_sign": {"agree": 3, "disagree": 0}, "on_each_pair's_order": {"agree": 3, "disagree": 0}, "mean_difference": -0.627, "mean_absolute_difference_as_percent_of_the_mean_size": 13.4, "mean_absolute_difference_in_changes_between_members_as_percent_of_their_mean_size": 29.6}, "HSE06 against r²SCAN": {"on_each_member's_sign": {"agree": 3, "disagree": 0}, "on_each_pair's_order": {"agree": 3, "disagree": 0}, "mean_difference": 0.113, "mean_absolute_difference_as_percent_of_the_mean_size": 2.4, "mean_absolute_difference_in_changes_between_members_as_percent_of_their_mean_size": 14.5}}}]}